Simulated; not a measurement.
{"material": "Pd₂Ga on InGaP₂(110)", "family": "metallic compounds on III–V and II–VI semiconductors", "design": {"semiconductor": "InGaP2", "face": "(110)", "contact": "Pd2Ga"}, "name": "Pd₂Ga on InGaP₂(110)", "semiconductor": "InGaP2", "semiconductor_face": "(110)", "contact": "Pd2Ga", "contact_structure": "relaxed from COD 8102983", "contact_space_group": "Pnma", "spin": "none, so any magnetic order is left out", "terminating_element": null, "segregated_element": null, "method": "Periodic cells of alternating semiconductor and contact, each with two interfaces and its own orientation of the contact, which takes the strain. The learned potential PET-MAD chose each cell's endings and arrangement. Our DFT code then relaxed all but the semiconductor's middle in r²SCAN (PAW, 480 eV). A barrier joins r²SCAN's Fermi level to the bulk's HSE06 band edges through the electrostatic potential in that middle, with spin–orbit coupling in the valence edge. It and the interface energy are means of the cell's two interfaces. The interface energy is against the bulk semiconductor and the strained contact, whose strain energy is the learned potential's, at the chemical potentials given, which are in the middle of any range that is left free, and against the pure element for any added atoms. That with no reservoir has each cell at the potentials that favour it least, of those that the two crystals allow with the difference between the two mixed elements held as given. A relaxation has settled once its forces are under 0.12 eV/Å and the next step promises under 0.03 eV, or once they are under 0.35 eV/Å and two steps have gained under 0.03 eV.", "check_against_measurements": {"summary": "This method failed its comparison with measurements on such contacts. Against 47 published barriers of cleanly laid contacts on III–V crystals, nearly all pure metals and two on an antimony-covered face, it was 0.30 eV off (root mean square), and 0.19 eV too low on average. The difference between two contacts on one crystal was 0.22 eV off, which is worse than the 0.17 eV of predicting none, though the difference between two semiconductors under one metal did beat that. These compounds, the ordered alloys and interface energies are unchecked. So these values are this method's, and aren't known to be a real contact's.", "properties": {}}, "notes": ["every interface is clean and at 0 K; the search lets the outer 3 to 4 Å of each crystal mix, which for a reactive metal can take up most or all of the contact, as that may be only 11 Å thick", "the search is short and can miss the lowest arrangement, and the barriers have no image lowering or band bending", "the k-mesh is shifted to leave out the zone's centre, so states at a band's very edge aren't sampled; a negative barrier means that the Fermi level lies in the band, and its size is rough", "VASP supplied the band edges' small steps from the k-mesh to the true extrema, and the spin–orbit shift", "the two mixed elements' chemical potentials differ as the energies of formation of InP and GaP do, or as nearly as the contact allows", "InGaP₂ is an ordered crystal, which stands for the alloy with equal parts"], "caution": "Some of these results are doubtful; see the notes after them.", "electron_barrier_eV": 0.86, "hole_barrier_eV": 0.88, "hse06_band_gap_eV": 1.73, "interface_energy_J_per_m2": 0.66, "interface_energy_with_no_reservoir_J_per_m2": 0.76, "values_are": "means over the cells", "cells_without_a_result": 0, "barrier_standard_error_eV": 0.1, "barrier_standard_error_is": "from the 0.14 eV by which such a contact's cells usually scatter", "chemical_potentials_against_the_elements_eV": {"In": -0.35, "Ga": -0.64, "P": -0.35, "Pd": -0.66}, "cells": [{"contact_face": "(001)", "contact_strains_percent": [3.1, -1.3], "area_angstrom2": 45.7, "formula": "Ga28In14P26Pd28", "electron_barrier_eV": 0.8, "hole_barrier_eV": 0.93, "interface_energy_J_per_m2": 0.49, "k_mesh": [4, 4, 1], "largest_force_eV_per_angstrom": 0.039, "relaxation_settled": true, "thickest_mixed_layer_angstrom": 0.0, "contact_atoms": 44, "contact_atoms_over_3.6_angstrom_from_the_semiconductors": 28, "structure_from_the_learned_potential": {"lattice_angstrom": [[4.002, 5.714, 0.0], [-4.002, 5.714, 0.0], [-0.029, 2.826, 40.604]], "species": ["Pd", "Pd", "Pd", "Pd", "Ga", "Ga", "Pd", "Pd", "Pd", "Pd", "Ga", "Ga", "In", "In", "P", "P", "P", "P", "Ga", "Ga", "In", "In", "P", "P", "Ga", "P", "Ga", "P", "P", "In", "P", "In", "Ga", "P", "Ga", "P", "P", "In", "P", "In", "Ga", "P", "Ga", "P", "P", "In", "P", "In", "Ga", "P", "Ga", "P", "P", "P", "In", "In", "Ga", "Ga", "P", "P", "P", "P", "In", "In", "Ga", "Ga", "Pd", "Pd", "Pd", "Pd", "Ga", "Ga", "Pd", "Pd", "Pd", "Pd", "Ga", "Ga", "Pd", "Pd", "Pd", "Pd", "Ga", "Ga", "Pd", "Pd", "Pd", "Pd", "Ga", "Ga", "Pd", "Pd", "Pd", "Pd", "Ga", "Ga"], "cartesian_positions_angstrom": [[0.019, 2.227, -16.796], [0.015, 7.941, -16.796], [0.012, 10.783, -16.056], [0.02, 5.069, -16.056], [2.018, 3.665, -15.382], [-1.985, 3.684, -15.374], [2.019, 6.82, -14.949], [-1.983, 6.806, -14.94], [0.016, 8.545, -13.998], [0.015, 2.832, -13.998], [0.013, 0.259, -13.702], [0.026, 5.972, -13.702], [-1.986, 8.459, -12.139], [2.016, 8.472, -12.135], [0.01, 10.132, -11.944], [0.019, 4.418, -11.944], [-1.993, 7.008, -10.054], [2.009, 7.012, -10.056], [0.006, 11.414, -9.939], [0.008, 5.7, -9.938], [-1.996, 8.553, -8.026], [2.006, 8.554, -8.025], [0.005, 10.103, -7.979], [0.006, 4.39, -7.979], [4.002, 5.714, -6.003], [-2.001, 7.021, -6.003], [0.0, 5.714, -6.003], [2.001, 7.021, -6.003], [0.0, 10.119, -4.002], [2.001, 2.857, -4.002], [0.0, 4.406, -4.002], [-2.001, 2.857, -4.002], [4.002, 5.714, -2.001], [-2.001, 7.021, -2.001], [0.0, 5.714, -2.001], [2.001, 7.021, -2.001], [0.0, 10.119, 0.0], [2.001, 2.857, 0.0], [0.0, 4.406, 0.0], [-2.001, 2.857, 0.0], [4.002, 5.714, 2.001], [-2.001, 7.021, 2.001], [0.0, 5.714, 2.001], [2.001, 7.021, 2.001], [0.0, 10.119, 4.002], [2.001, 2.857, 4.002], [0.0, 4.406, 4.002], [-2.001, 2.857, 4.002], [4.002, 5.714, 6.003], [-2.001, 7.021, 6.003], [0.0, 5.714, 6.003], [2.001, 7.021, 6.003], [-0.004, 4.382, 7.973], [-0.004, 10.096, 7.973], [-2.005, 8.549, 8.027], [1.997, 8.549, 8.028], [-0.006, 11.404, 9.935], [-0.007, 5.69, 9.935], [-2.007, 6.998, 10.052], [1.995, 6.997, 10.052], [-0.01, 10.117, 11.938], [-0.016, 4.404, 11.938], [-2.014, 8.456, 12.131], [1.988, 8.447, 12.136], [-0.01, 5.957, 13.699], [-0.004, 0.243, 13.699], [-0.008, 2.818, 13.996], [-0.012, 8.532, 13.996], [1.992, 6.798, 14.94], [-2.01, 6.8, 14.947], [1.99, 3.663, 15.374], [-2.011, 3.658, 15.376], [-0.012, 5.053, 16.054], [-0.01, 10.767, 16.054], [-0.012, 2.206, 16.793], [-0.01, 7.919, 16.793], [1.991, 6.465, 17.481], [-2.011, 6.467, 17.484], [1.991, 3.908, 17.877], [-2.011, 3.91, 17.878], [-0.012, 11.451, 18.87], [-0.01, 5.738, 18.87], [-0.01, 8.885, 19.229], [-0.009, 3.172, 19.229], [1.991, 7.432, 19.923], [-2.011, 7.432, 19.925], [1.99, 4.574, 20.679], [-2.012, 4.574, 20.678], [-0.01, 0.313, 21.372], [-0.012, 6.026, 21.372], [-0.012, 8.591, 21.731], [-0.011, 2.878, 21.731], [1.989, 6.76, 22.722], [-2.013, 6.758, 22.727], [1.99, 3.602, 23.12], [-2.012, 3.604, 23.117]]}, "structure_relaxed_in_r2scan": {"lattice_angstrom": [[4.002, 5.714, 0.0], [-4.002, 5.714, 0.0], [-0.028, 2.89, 40.65]], "species": ["Pd", "Pd", "Pd", "Pd", "Ga", "Ga", "Pd", "Pd", "Pd", "Pd", "Ga", "Ga", "In", "In", "P", "P", "P", "P", "Ga", "Ga", "In", "In", "P", "P", "Ga", "P", "Ga", "P", "P", "In", "P", "In", "Ga", "P", "Ga", "P", "P", "In", "P", "In", "Ga", "P", "Ga", "P", "P", "In", "P", "In", "Ga", "P", "Ga", "P", "P", "P", "In", "In", "Ga", "Ga", "P", "P", "P", "P", "In", "In", "Ga", "Ga", "Pd", "Pd", "Pd", "Pd", "Ga", "Ga", "Pd", "Pd", "Pd", "Pd", "Ga", "Ga", "Pd", "Pd", "Pd", "Pd", "Ga", "Ga", "Pd", "Pd", "Pd", "Pd", "Ga", "Ga", "Pd", "Pd", "Pd", "Pd", "Ga", "Ga"], "cartesian_positions_angstrom": [[0.018, 2.162, -16.822], [0.015, 7.875, -16.822], [0.015, 10.753, -16.062], [0.018, 5.039, -16.061], [2.017, 3.617, -15.41], [-1.985, 3.624, -15.406], [2.017, 6.777, -14.98], [-1.985, 6.772, -14.978], [0.015, 8.492, -14.004], [0.016, 2.778, -14.004], [0.014, 0.236, -13.717], [0.017, 5.95, -13.717], [-1.986, 8.477, -12.153], [2.016, 8.482, -12.152], [0.013, 10.163, -11.938], [0.016, 4.45, -11.938], [-1.991, 7.029, -10.04], [2.011, 7.03, -10.04], [0.009, 11.434, -9.935], [0.01, 5.72, -9.935], [-1.996, 8.564, -8.026], [2.007, 8.565, -8.026], [0.005, 10.119, -7.973], [0.006, 4.405, -7.973], [4.002, 5.714, -6.003], [-2.001, 7.021, -6.003], [0.0, 5.714, -6.003], [2.001, 7.021, -6.003], [0.0, 10.119, -4.002], [2.001, 2.857, -4.002], [0.0, 4.406, -4.002], [-2.001, 2.857, -4.002], [4.002, 5.714, -2.001], [-2.001, 7.021, -2.001], [0.0, 5.714, -2.001], [2.001, 7.021, -2.001], [0.0, 10.119, 0.0], [2.001, 2.857, 0.0], [0.0, 4.406, 0.0], [-2.001, 2.857, 0.0], [4.002, 5.714, 2.001], [-2.001, 7.021, 2.001], [0.0, 5.714, 2.001], [2.001, 7.021, 2.001], [0.0, 10.119, 4.002], [2.001, 2.857, 4.002], [0.0, 4.406, 4.002], [-2.001, 2.857, 4.002], [4.002, 5.714, 6.003], [-2.001, 7.021, 6.003], [0.0, 5.714, 6.003], [2.001, 7.021, 6.003], [-0.004, 4.401, 7.968], [-0.003, 10.114, 7.968], [-2.005, 8.562, 8.025], [1.998, 8.562, 8.025], [-0.005, 11.43, 9.927], [-0.006, 5.716, 9.927], [-2.007, 7.024, 10.033], [1.995, 7.023, 10.033], [-0.008, 10.16, 11.927], [-0.01, 4.446, 11.927], [-2.01, 8.477, 12.141], [1.992, 8.474, 12.142], [-0.01, 5.949, 13.702], [-0.009, 0.236, 13.702], [-0.01, 2.779, 13.991], [-0.01, 8.493, 13.991], [1.991, 6.778, 14.961], [-2.011, 6.778, 14.962], [1.991, 3.626, 15.39], [-2.011, 3.625, 15.391], [-0.01, 5.047, 16.047], [-0.01, 10.76, 16.047], [-0.011, 2.174, 16.808], [-0.01, 7.887, 16.808], [1.99, 6.427, 17.498], [-2.012, 6.429, 17.5], [1.99, 3.872, 17.874], [-2.012, 3.874, 17.874], [-0.011, 11.418, 18.879], [-0.011, 5.705, 18.879], [-0.011, 8.884, 19.253], [-0.011, 3.17, 19.253], [1.99, 7.406, 19.935], [-2.012, 7.406, 19.936], [1.99, 4.552, 20.691], [-2.012, 4.551, 20.691], [-0.011, 0.319, 21.376], [-0.011, 6.032, 21.376], [-0.012, 8.568, 21.751], [-0.011, 2.855, 21.751], [1.99, 6.743, 22.754], [-2.012, 6.741, 22.756], [1.99, 3.585, 23.131], [-2.012, 3.587, 23.131]]}}, {"contact_face": "(001)", "contact_strains_percent": [2.3, -0.5], "area_angstrom2": 68.6, "formula": "Ga39In22P38Pd43", "electron_barrier_eV": 0.92, "hole_barrier_eV": 0.82, "interface_energy_J_per_m2": 0.84, "rough_electron_barriers_at_the_semiconductors_upper_and_lower_faces_from_the_field_in_its_middle_eV": [1.11, 0.72], "k_mesh": [4, 4, 1], "largest_force_eV_per_angstrom": 0.062, "relaxation_settled": true, "thickest_mixed_layer_angstrom": 1.8, "contact_atoms": 64, "contact_atoms_over_3.6_angstrom_from_the_semiconductors": 37, "structure_from_the_learned_potential": {"lattice_angstrom": [[4.002, 5.714, 0.0], [-8.004, 5.714, 0.0], [1.651, 2.45, 40.033]], "species": ["Pd", "Pd", "Pd", "Ga", "Ga", "Ga", "Pd", "Pd", "Pd", "Pd", "Pd", "Pd", "Ga", "Ga", "Ga", "Pd", "Pd", "In", "In", "Pd", "In", "P", "P", "P", "P", "P", "Ga", "Ga", "Ga", "In", "In", "In", "P", "P", "P", "Ga", "P", "Ga", "P", "Ga", "P", "P", "In", "P", "In", "P", "In", "Ga", "P", "Ga", "P", "Ga", "P", "P", "In", "P", "In", "P", "In", "Ga", "P", "Ga", "P", "Ga", "P", "P", "In", "P", "In", "P", "In", "Ga", "P", "Ga", "P", "Ga", "P", "P", "P", "P", "In", "In", "In", "Ga", "Ga", "P", "Ga", "P", "P", "P", "Pd", "P", "In", "In", "P", "In", "In", "Pd", "Pd", "Pd", "Pd", "Ga", "Ga", "Ga", "Pd", "Pd", "Pd", "Pd", "Pd", "Ga", "Ga", "Ga", "Pd", "Pd", "Pd", "Pd", "Pd", "Pd", "Ga", "Ga", "Ga", "Pd", "Pd", "Pd", "Pd", "Pd", "Pd", "Ga", "Ga", "Ga", "Pd", "Pd", "Pd", "Pd", "Pd", "Pd", "Ga", "Ga", "Ga", "Pd", "Pd", "Pd"], "cartesian_positions_angstrom": [[-2.209, 7.3, -16.373], [-0.833, 3.548, -16.2], [-3.642, 11.096, -16.223], [-4.696, 6.408, -15.99], [0.612, 8.294, -15.91], [1.981, 4.535, -15.758], [-1.394, 9.7, -15.243], [-6.627, 7.822, -14.956], [-0.053, 6.018, -14.969], [-1.358, 1.419, -14.542], [-3.94, 8.694, -14.387], [-2.703, 4.197, -14.014], [-2.364, 6.71, -14.028], [-7.373, 5.597, -13.781], [-0.335, 3.622, -13.646], [-4.831, 6.042, -13.53], [1.753, 4.868, -13.152], [1.152, 7.555, -12.432], [-5.873, 8.117, -12.26], [-0.883, 5.733, -12.175], [-2.25, 8.656, -12.088], [-4.113, 4.322, -12.061], [-4.252, 10.278, -11.837], [-2.046, 6.924, -10.163], [-5.998, 6.999, -10.005], [2.006, 7.136, -10.004], [-4.019, 5.606, -10.019], [0.106, 5.738, -9.893], [-4.047, 11.522, -9.86], [-1.994, 8.506, -8.07], [-5.983, 8.569, -8.016], [-2.014, 2.904, -7.982], [-4.033, 4.391, -7.986], [-3.983, 10.102, -7.974], [0.016, 4.399, -7.976], [-4.002, 5.714, -6.003], [-2.001, 7.021, -6.003], [4.002, 5.714, -6.003], [-6.003, 7.021, -6.003], [0.0, 5.714, -6.003], [2.001, 7.021, -6.003], [-4.002, 4.406, -4.002], [-2.001, 8.57, -4.002], [-4.002, 10.119, -4.002], [2.001, 2.857, -4.002], [0.0, 4.406, -4.002], [-2.001, 2.857, -4.002], [-4.002, 5.714, -2.001], [-2.001, 7.021, -2.001], [4.002, 5.714, -2.001], [-6.003, 7.021, -2.001], [0.0, 5.714, -2.001], [2.001, 7.021, -2.001], [-4.002, 4.406, 0.0], [-2.001, 8.57, 0.0], [-4.002, 10.119, 0.0], [2.001, 2.857, 0.0], [0.0, 4.406, 0.0], [-2.001, 2.857, 0.0], [-4.002, 5.714, 2.001], [-2.001, 7.021, 2.001], [4.002, 5.714, 2.001], [-6.003, 7.021, 2.001], [0.0, 5.714, 2.001], [2.001, 7.021, 2.001], [-4.002, 4.406, 4.002], [-2.001, 8.57, 4.002], [-4.002, 10.119, 4.002], [2.001, 2.857, 4.002], [0.0, 4.406, 4.002], [-2.001, 2.857, 4.002], [-4.002, 5.714, 6.003], [-2.001, 7.021, 6.003], [4.002, 5.714, 6.003], [-6.003, 7.021, 6.003], [0.0, 5.714, 6.003], [2.001, 7.021, 6.003], [0.026, 4.364, 7.885], [-4.026, 4.388, 7.984], [-4.015, 10.124, 8.058], [-2.004, 2.881, 7.988], [-2.029, 8.554, 8.054], [-5.988, 8.507, 8.086], [0.014, 5.7, 9.799], [-4.066, 5.624, 10.018], [1.976, 7.044, 9.977], [-4.027, 11.449, 10.077], [-2.041, 6.919, 10.027], [-5.989, 7.023, 10.16], [0.374, 4.144, 11.508], [-5.492, 8.891, 11.52], [-4.121, 4.296, 12.002], [-1.791, 2.797, 12.033], [-1.894, 8.018, 12.289], [-4.156, 10.616, 12.469], [-6.655, 7.376, 13.34], [-0.013, 5.701, 13.421], [-5.928, 4.76, 13.552], [-2.629, 4.7, 13.844], [2.796, 6.545, 13.935], [-4.013, 8.659, 13.971], [-4.271, 6.303, 14.769], [0.947, 8.146, 14.853], [2.108, 4.281, 14.919], [-1.662, 7.288, 14.909], [-0.385, 3.322, 15.049], [-5.943, 7.769, 16.02], [-4.537, 4.087, 16.012], [0.708, 5.948, 16.099], [-2.938, 9.074, 16.31], [-1.712, 5.088, 16.374], [-0.299, 1.186, 16.456], [2.997, 4.6, 17.23], [-3.652, 6.574, 17.177], [-2.313, 2.686, 17.25], [-6.368, 5.55, 17.753], [0.34, 3.632, 17.826], [-1.018, 7.488, 17.769], [-4.329, 4.134, 18.548], [-5.674, 7.928, 18.578], [0.952, 6.026, 18.639], [-3.236, 8.819, 18.876], [-0.587, 1.179, 18.967], [-1.892, 5.02, 18.894], [-4.3, 6.283, 19.908], [2.345, 4.362, 19.975], [-2.983, 2.478, 19.964], [-3.231, 10.947, 20.279], [-0.556, 3.354, 20.267], [-1.882, 7.158, 20.28], [-1.243, 9.534, 20.964], [-6.568, 7.611, 21.016], [0.108, 5.715, 21.056], [-3.89, 8.571, 21.672], [2.776, 6.634, 21.743], [-2.559, 4.794, 21.668], [-4.608, 6.224, 22.396], [2.099, 4.276, 22.508], [0.85, 8.111, 22.474], [-7.01, 5.339, 22.824], [-0.357, 3.386, 22.786], [-1.591, 7.217, 22.842]]}, "structure_relaxed_in_r2scan": {"lattice_angstrom": [[4.002, 5.714, 0.0], [-8.004, 5.714, 0.0], [1.63, 2.432, 40.036]], "species": ["Pd", "Pd", "Pd", "Ga", "Ga", "Ga", "Pd", "Pd", "Pd", "Pd", "Pd", "Pd", "Ga", "Ga", "Ga", "Pd", "Pd", "In", "In", "Pd", "In", "P", "P", "P", "P", "P", "Ga", "Ga", "Ga", "In", "In", "In", "P", "P", "P", "Ga", "P", "Ga", "P", "Ga", "P", "P", "In", "P", "In", "P", "In", "Ga", "P", "Ga", "P", "Ga", "P", "P", "In", "P", "In", "P", "In", "Ga", "P", "Ga", "P", "Ga", "P", "P", "In", "P", "In", "P", "In", "Ga", "P", "Ga", "P", "Ga", "P", "P", "P", "P", "In", "In", "In", "Ga", "Ga", "P", "Ga", "P", "P", "P", "Pd", "P", "In", "In", "P", "In", "In", "Pd", "Pd", "Pd", "Pd", "Ga", "Ga", "Ga", "Pd", "Pd", "Pd", "Pd", "Pd", "Ga", "Ga", "Ga", "Pd", "Pd", "Pd", "Pd", "Pd", "Pd", "Ga", "Ga", "Ga", "Pd", "Pd", "Pd", "Pd", "Pd", "Pd", "Ga", "Ga", "Ga", "Pd", "Pd", "Pd", "Pd", "Pd", "Pd", "Ga", "Ga", "Ga", "Pd", "Pd", "Pd"], "cartesian_positions_angstrom": [[-2.214, 7.309, -16.378], [-0.834, 3.514, -16.214], [-3.639, 11.111, -16.252], [-4.677, 6.413, -15.982], [0.628, 8.3, -15.883], [2.016, 4.558, -15.746], [-1.387, 9.728, -15.271], [-6.64, 7.817, -14.961], [-0.067, 6.011, -14.997], [-1.376, 1.373, -14.513], [-3.959, 8.706, -14.384], [-2.716, 4.262, -14.027], [-2.32, 6.767, -14.032], [-7.298, 5.574, -13.822], [-0.353, 3.61, -13.691], [-4.802, 6.075, -13.509], [1.684, 4.878, -13.107], [1.156, 7.611, -12.414], [-5.926, 8.141, -12.262], [-0.887, 5.73, -12.149], [-2.302, 8.624, -12.044], [-4.138, 4.29, -12.062], [-4.256, 10.319, -11.88], [-2.046, 6.891, -10.143], [-5.99, 7.004, -10.003], [2.009, 7.131, -10.002], [-4.028, 5.587, -10.035], [0.133, 5.697, -9.902], [-4.039, 11.522, -9.876], [-1.992, 8.495, -8.075], [-5.977, 8.566, -8.012], [-2.023, 2.897, -7.982], [-4.037, 4.388, -7.987], [-3.977, 10.105, -7.983], [0.013, 4.385, -7.968], [-4.002, 5.714, -6.003], [-2.001, 7.021, -6.003], [4.002, 5.714, -6.003], [-6.003, 7.021, -6.003], [0.0, 5.714, -6.003], [2.001, 7.021, -6.003], [-4.002, 4.406, -4.002], [-2.001, 8.57, -4.002], [-4.002, 10.119, -4.002], [2.001, 2.857, -4.002], [0.0, 4.406, -4.002], [-2.001, 2.857, -4.002], [-4.002, 5.714, -2.001], [-2.001, 7.021, -2.001], [4.002, 5.714, -2.001], [-6.003, 7.021, -2.001], [0.0, 5.714, -2.001], [2.001, 7.021, -2.001], [-4.002, 4.406, 0.0], [-2.001, 8.57, 0.0], [-4.002, 10.119, 0.0], [2.001, 2.857, 0.0], [0.0, 4.406, 0.0], [-2.001, 2.857, 0.0], [-4.002, 5.714, 2.001], [-2.001, 7.021, 2.001], [4.002, 5.714, 2.001], [-6.003, 7.021, 2.001], [0.0, 5.714, 2.001], [2.001, 7.021, 2.001], [-4.002, 4.406, 4.002], [-2.001, 8.57, 4.002], [-4.002, 10.119, 4.002], [2.001, 2.857, 4.002], [0.0, 4.406, 4.002], [-2.001, 2.857, 4.002], [-4.002, 5.714, 6.003], [-2.001, 7.021, 6.003], [4.002, 5.714, 6.003], [-6.003, 7.021, 6.003], [0.0, 5.714, 6.003], [2.001, 7.021, 6.003], [0.026, 4.37, 7.89], [-4.027, 4.385, 7.985], [-4.004, 10.143, 8.056], [-2.003, 2.879, 7.99], [-2.034, 8.554, 8.054], [-5.976, 8.528, 8.064], [0.02, 5.709, 9.804], [-4.055, 5.64, 10.01], [1.986, 7.048, 9.977], [-3.991, 11.478, 10.077], [-2.038, 6.93, 10.033], [-5.966, 7.056, 10.14], [0.346, 4.161, 11.512], [-5.51, 8.897, 11.584], [-4.12, 4.262, 11.967], [-1.778, 2.784, 12.053], [-1.908, 8.012, 12.325], [-4.143, 10.631, 12.445], [-6.72, 7.404, 13.359], [-0.047, 5.691, 13.432], [-5.889, 4.822, 13.485], [-2.669, 4.676, 13.836], [2.766, 6.515, 13.951], [-3.97, 8.721, 14.028], [-4.257, 6.34, 14.755], [0.923, 8.135, 14.846], [2.042, 4.253, 14.899], [-1.658, 7.267, 14.952], [-0.427, 3.311, 15.075], [-5.965, 7.745, 15.998], [-4.555, 4.098, 16.003], [0.678, 5.946, 16.09], [-2.91, 9.038, 16.386], [-1.704, 5.084, 16.413], [-0.285, 1.18, 16.471], [2.998, 4.578, 17.165], [-3.636, 6.573, 17.158], [-2.332, 2.67, 17.233], [-6.339, 5.539, 17.779], [0.353, 3.618, 17.858], [-0.993, 7.485, 17.839], [-4.285, 4.135, 18.539], [-5.633, 7.933, 18.558], [1.005, 6.019, 18.614], [-3.236, 8.814, 18.901], [-0.579, 1.148, 18.956], [-1.884, 4.997, 18.917], [-4.282, 6.274, 19.884], [2.362, 4.359, 19.955], [-2.958, 2.46, 19.972], [-3.251, 10.932, 20.308], [-0.566, 3.318, 20.289], [-1.915, 7.144, 20.323], [-1.23, 9.53, 20.934], [-6.561, 7.598, 20.983], [0.109, 5.705, 21.027], [-3.878, 8.56, 21.697], [2.794, 6.652, 21.784], [-2.561, 4.793, 21.704], [-4.66, 6.203, 22.36], [2.106, 4.264, 22.474], [0.822, 8.084, 22.473], [-7.021, 5.323, 22.846], [-0.335, 3.417, 22.794], [-1.577, 7.202, 22.864]]}}], "notes_on_the_results": {"notes": ["in 1 of its 2 cells the two crystals have mixed, so the interface isn't abrupt: the barrier there is that of the mixed layer found, and not of the contact's own crystal and face, and the interface energy includes the heat of that reaction, as far as this thin cell and short search let it go", "the search could add or remove atoms at the chemical potentials given, as if from a reservoir, and the interface energy includes what that gained; had the two crystals been their only source, with pure elements left over or the alloy's proportions shifted, the same cells would give 0.76 J/m², or less if those elements reacted in turn"]}, "run_times": ["structure search with the learned potential PET-MAD, 3 runs (96 to 142 atoms): 487 to 768 s each on 16 vCPUs (AMD EPYC, Intel Xeon).", "r²SCAN relaxation in our DFT code, 2 runs (96 to 142 atoms): 63 to 729 s each on 16 vCPUs (AMD EPYC, Intel Xeon).", "r²SCAN single point in our DFT code (96 atoms): 209 s on 16 vCPUs (AMD EPYC).", "r²SCAN single point in our DFT code (142 atoms): 1,087 s on 16 vCPUs (Intel Xeon)."]}